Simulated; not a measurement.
{"formula": "NiTeO4", "space_group": "P2/m", "property": "altermagnetism and spin splitting", "method": {"name": "r²SCAN+U+rVV10 (U = 2.4 eV on Ni)", "program": "dft", "known_error": "Its classing of a given order agreed with a second analysis for all 137 antiferromagnets in our tests, so it is as sure as the calculated order and structure."}, "notes": ["The values leave out spin–orbit coupling.", "The remaining notes are on the crystal's structure and ground state.", "In our tests on oxides of divalent Mn or Ni, the gap in r²SCAN with a U was mostly too narrow, by up to 1.8 eV.", "r²SCAN+U+rVV10 can choose the wrong magnetic order, or give one to a crystal that really has none."], "caution": "The crystal's structure or ground state is in some doubt; see the notes after the results.", "values": {"is_altermagnet": false, "largest_spin_moment_within_a_sphere_μB": 1.69}, "structure": {"cell": {"a": 4.706, "b": 3.061, "c": 5.292, "beta": 110.82}, "sites": [["Ni", "1a", 0, 0, 0], ["Te", "1f", 0, 0.5, 0.5], ["O", "2m", 0.2397, 0, 0.7201], ["O", "2n", 0.2062, 0.5, 0.2553]], "relaxed_in": "r²SCAN+U+rVV10 (U = 2.4 eV on Ni)", "starting_structure": "a calculated one from the Alexandria database"}, "ground_state": {"method": "r²SCAN+U+rVV10", "program": "dft", "energy_above_hull_meV_per_atom": 159, "magnetic_order": "antiferromagnetic"}, "notes_on_the_results": {"notes": ["In the calculated order, spins are parallel out to 3.06 Å, and opposed in all of the Ni–Ni pairs at 4.71 Å and in all at 5.29 Å. The real crystal's pattern can be another.", "It isn't an altermagnet, since a translation takes one spin's atoms to the other's, which makes the two spins' bands the same at every k-point. None of the orders that were searched is one.", "The remaining notes are on the crystal's structure and ground state.", "The crystal lies 159 meV per atom above another structure of this formula, one from the Materials Project in space group P2_1/c."]}}